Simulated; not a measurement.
{"formula": "LaFeC2", "space_group": "Cc", "property": "altermagnetism and spin splitting", "method": {"name": "r²SCAN", "program": "The DFT code and BoltzTraP2 26.3.1", "known_error": "Its classing of a given order agreed with a second analysis for all 137 antiferromagnets in our tests, and r²SCAN overstated the largest splitting by 40% in the one metal that we set against photoemission (Yang et al., arXiv:2405.12575)."}, "notes": ["In the calculated order, spins are opposed in all of the Fe–Fe pairs at 3.83 Å and in none at 3.90 Å. The real crystal's pattern can be another.", "The remaining notes are on the crystal's structure and ground state.", "r²SCAN puts the magnetic metals Cr, Fe and Co too low in energy beside many of their compounds, so one that has been made can seem unstable, most of all where that element is among its competing phases.", "r²SCAN can give a metal moments that are too large, or that the real one lacks, and can choose the wrong order."], "caution": "The crystal's structure or ground state is in some doubt; see the notes after the results.", "structure": {"cell": {"a": 5.508, "b": 5.514, "c": 7.532, "beta": 102.38}, "sites": [["La", "4a", 0, 0.0785, 0], ["Fe", "4a", 0.0445, 0.4372, 0.7048], ["C", "4a", 0.3261, 0.184, 0.7823], ["C", "4a", 0.473, 0.0748, 0.9354]], "relaxed_in": "r²SCAN", "starting_structure": "a calculated one from the Open Quantum Materials Database"}, "values": {"is_altermagnet": true, "largest_spin_moment_within_a_sphere_μB": 1.72, "wave_type": "d", "mean_splitting_in_the_top_1_eV_of_filled_states_eV": 0.177, "mean_splitting_in_the_bottom_1_eV_of_empty_states_eV": 0.21, "largest_splitting_in_those_filled_states_eV": 0.766, "largest_spin_polarisation_of_a_current_percent": 30, "is_clearly_below_other_sorts_of_order": null, "best_other_order_less_best_altermagnet_meV_per_magnetic_atom": 4.3}, "ground_state": {"method": "r²SCAN", "program": "dft", "energy_above_hull_meV_per_atom": 41, "magnetic_order": "antiferromagnetic"}, "notes_on_the_results": {"notes": ["It is an altermagnet, of d-wave type. No translation or inversion takes one spin's atoms to the other's, but a glide reflection does. So the two spins' bands are split, with a sign that changes across two surfaces through Γ. Of the orders that were searched, the best that isn't an altermagnet lies 4.3 meV per Fe higher. That compares the best order of each sort on the structure and k-points of the search's rougher runs, and so leaves out what each gains by relaxing. An order that alternates from cell to cell is no altermagnet. For each of the 5 distinct ways to double the cell, the one that is most like this order was also run, with no atom moved from this order's own relaxed structure. The lowest of those, which alternates across the (001) planes, lies 31 meV per Fe higher. The energy that is given for the best other order counts the lowest of the doubled cells too.", "The splittings leave out spin–orbit coupling, and are between each band and the same band of the other spin at its k-point. A mean splitting is over a mesh of 1,009 k-points that is skewed to keep off the planes where symmetry allows no splitting. The largest splitting found in the top 1 eV of the filled states is 0.77 eV, between −0.03 and +0.74 eV from the Fermi level, at a point near k = (0.31, 0.32, −0.22). Bands are paired in order of energy, which understates a splitting where they cross. By BoltzTraP2, at 300 K and with one relaxation time for both spins, a current is polarised by up to 30%, one way roughly along [3 3 1] and the other way roughly along [3 −3 1]. Here k is in the reciprocal axes of the conventional cell.", "The remaining notes are on the crystal's structure and ground state.", "Another structure of this formula, one built by analogy in space group Amm2, lies 12 meV per atom below the crystal."]}, "run_times": {"this_property": ["r²SCAN single point with band energies (8 atoms, 800 k-points, bands at 504 k-points, spin-polarised): 54 s on 16 vCPUs (AMD EPYC).", "BoltzTraP2, band interpolation and Boltzmann transport for one spin (8 atoms, 4 bands, 964 irreducible k-points): 6 s on 16 vCPUs (AMD EPYC).", "r²SCAN single point, 6 runs (spin-polarised): from 18 s to 49 s (both of those: 16 atoms, 192 k-points) on 16 vCPUs (AMD EPYC), summing to 3.5 min.", "Together these used 71 vCPU-minutes."]}}